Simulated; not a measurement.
{"formula": "CsLi2BaBr5", "space_group": "P4/mmm", "property": "band gap", "method": {"name": "HSE06, without phonons or spin–orbit coupling, but for the values that name the coupling", "program": "dft"}, "structure": {"cell": {"a": 5.279, "c": 9.999}, "sites": [["Cs", "1a", 0, 0, 0], ["Li", "2h", 0.5, 0.5, 0.2462], ["Ba", "1b", 0, 0, 0.5], ["Br", "1c", 0.5, 0.5, 0], ["Br", "4i", 0, 0.5, 0.3021]], "relaxed_in": "r²SCAN+rVV10", "starting_structure": "a calculated one from the Alexandria database"}, "values": {"band_gap_eV": 5.43, "gap_type": "indirect", "valence_top_at": "M", "conduction_bottom_at": "Γ", "least_direct_gap_eV": 5.52, "least_direct_gap_at": "M", "band_gap_with_spin_orbit_eV": 5.39}, "ground_state": {"method": "r²SCAN+rVV10", "program": "dft", "energy_above_hull_meV_per_atom": 8, "band_gap_eV": 4.71, "magnetic_order": "none"}, "notes_on_the_results": {"notes": ["The gap with spin–orbit coupling is HSE06's, less the 0.04 eV that the coupling takes from the gap in r²SCAN on this structure."], "on_the_method": {"known_error": "In our tests on ten ionic halides to which it gave 4 to 6 eV, HSE06 was 1.1 to 2.6 eV narrower than the measured band gap."}}, "run_times": {"this_property": ["HSE06 single point with band energies (9 atoms, 18 k-points, bands at 4 k-points): 9 s on 16 vCPUs (Intel Xeon).", "r²SCAN single point, 2 runs (9 atoms): 11 s (36 k-points) and 13 s (150 k-points) on 4 vCPUs (Intel Xeon).", "r²SCAN single point with band energies, 2 runs (9 atoms, 36 k-points): 11 s (bands at 6 k-points) and 15 s (bands at 44 k-points) on 4 vCPUs (Intel Xeon).", "r²SCAN+SOC single point with band energies (9 atoms, 36 k-points, with a search for the band edges over many further k-points): 10 s on 16 vCPUs (Intel Xeon).", "Together these used 8.4 vCPU-minutes.", "Of these, the runs added for a study of the band edges with spin–orbit coupling (methods run: r²SCAN, r²SCAN+SOC) used 6.0 vCPU-minutes.", "A calculation may also rest on runs that weren't added for it."]}}